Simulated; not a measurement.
{"formula": "YAg3", "space_group": "Pmmn", "property": "plasma frequency and Fermi velocity", "method": {"name": "r²SCAN", "program": "The DFT code and BoltzTraP2 26.3.1", "known_error": "In our tests on 28 metals, its plasma frequencies missed the measured ones by 13% in the median and were mostly too high, most of all in the magnets Fe and FeSn, at 1.7 and 2.6 times the measured."}, "notes": ["BoltzTraP2 interpolated the bands from 546 irreducible k-points. The sums over the Fermi surface are at 300 K, without spin–orbit coupling. The plasma frequency is Drude's, unscreened. All electrons are taken to have one mean free path λ, which isn't calculated. Correlations that make electrons heavier are left out."], "caution": "The crystal's structure or ground state is in some doubt; see the notes after the results.", "values": {"plasma_frequency_eV": 4.33, "rms_fermi_velocity_1e5_m_per_s": 5.85, "resistivity_times_mean_free_path_1e-16_ohm_m2": 16.6, "lowest_plasma_frequency_eV": 3.69, "highest_plasma_frequency_eV": 4.63, "resistivity_times_mean_free_path_along_best_axis_1e-16_ohm_m2": 14.4, "resistivity_times_mean_free_path_along_worst_axis_1e-16_ohm_m2": 23.4}, "structure": {"origin_choice": 2, "cell": {"a": 4.996, "b": 6.177, "c": 5.206}, "sites": [["Y", "2a", 0.25, 0.25, 0.1516], ["Ag", "2b", 0.25, 0.75, 0.1857], ["Ag", "4e", 0.25, 0.5055, 0.6582]], "relaxed_in": "r²SCAN", "starting_structure": "a calculated one from the Alexandria database"}, "ground_state": {"method": "r²SCAN", "program": "dft", "energy_above_hull_meV_per_atom": 12, "magnetic_order": "none"}, "notes_on_the_results": {"notes": ["The plasma frequency is 4.63 eV along a, 4.61 along b and 3.69 along c, with a root mean square of 4.33. On their own k-mesh, these sums have 0.42 states per eV and atom at the Fermi level.", "The resistivity times λ is 14.4 × 10⁻¹⁶ Ω m² along b, 14.6 along a and 23.4 along c, with a harmonic mean of 16.6.", "The remaining notes are on the crystal's structure and ground state.", "Learned potentials relaxed some other structures of this formula and put them higher, and DFT didn't calculate them, so one may still be lower."]}, "run_times": {"this_property": ["r²SCAN single point with band energies (8 atoms, 300 k-points, bands at 96 k-points): 17 s on 4 vCPUs (AMD EPYC).", "r²SCAN single point with band energies, 4 runs (8 atoms, 300 k-points): from 9 s (bands at 225 k-points) to 14 s (bands at 320 k-points) on 16 vCPUs (AMD EPYC), summing to 46 s.", "BoltzTraP2, band interpolation and Boltzmann transport, 3 runs (8 atoms, 4 bands): from 4 s (96 irreducible k-points) to 5 s (546 irreducible k-points) on 4 vCPUs (AMD EPYC), summing to 13 s.", "Together these used 14 vCPU-minutes."]}}